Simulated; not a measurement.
{"formula": "Eu(OH)Cl", "space_group": "P6_3mc", "property": "band gap and magnetic moments under pressure", "method": {"name": "r²SCAN, from cells of slightly less and more volume with the shape and atoms relaxed, at 0 K", "program": "dft", "known_error": "In our tests of r²SCAN on nine mostly stiff crystals without moments, the gap's dE/d ln V was on average 1.0 eV from the measured one and its dE/dP 7 meV per GPa, though a soft crystal's error per GPa can be many times that, and those tests say nothing of a magnet's slopes."}, "notes": ["The remaining notes are on the crystal's structure and ground state.", "r²SCAN can make the volume of a compound of divalent Eu 5% too small.", "r²SCAN puts europium's filled 4f states too high, so the real gap may be much wider than r²SCAN's.", "r²SCAN can choose the wrong magnetic order, or give one to a crystal that really has none."], "caution": "The crystal's structure or ground state is in some doubt; see the notes after the results.", "structure": {"cell": {"a": 4.104, "c": 9.864}, "sites": [["Eu", "2b", "1/3", "2/3", 0], ["O", "2a", 0, 0, 0.0665], ["H", "2a", 0, 0, 0.1645], ["Cl", "2b", "1/3", "2/3", 0.3098]], "relaxed_in": "r²SCAN", "starting_structure": "a calculated one, made by putting other elements into a structure from the Materials Project or the Crystallography Open Database and relaxing it with the learned potential PET-OMat"}, "values": {"gap_slope_with_pressure_meV_per_GPa": 36.3, "gap_slope_with_log_volume_eV": -1.5, "least_direct_gap_slope_with_log_volume_eV": -1.61, "log_moment_slope_with_log_volume": 0.0, "hydrostatic_bulk_modulus_GPa": 41.2}, "ground_state": {"method": "r²SCAN", "program": "dft", "energy_above_hull_meV_per_atom": 0, "band_gap_eV": 0.62, "magnetic_order": "ferromagnetic"}, "notes_on_the_results": {"notes": ["With 2% less and more volume (steps of 0.02 in ln V), and the shape and atoms relaxed, in the same magnetic order, the pressure changes by +0.86 and −0.79 GPa, which is a bulk modulus of 41.2 GPa. Each 1% of volume changes a by 0.29% and c by 0.41%.", "The r²SCAN gap changes by +32 meV when squeezed and by −28 meV when stretched, so dE/d ln V is −1.50 eV and dE/dP is 36.3 meV per GPa.", "The least direct gap changes by +34 meV when squeezed and by −31 meV when stretched, so its dE/d ln V is −1.61 eV and its dE/dP is 39.1 meV per GPa.", "The integral of the spin density's size, which is 1.78 μB per atom, changes by 0.00% when squeezed and by 0.00% when stretched, so d ln m/d ln V is 0.00. The net moment doesn't change.", "The remaining notes are on the crystal's structure and ground state.", "Learned potentials relaxed some other structures of this formula and put them higher, and DFT didn't calculate them, so one may still be lower.", "Going by its formulas, the lowest mixture of competing phases holds more trivalent Eu than the crystal does. r²SCAN binds that ion too weakly, and so puts the crystal too low against that mixture."]}, "run_times": {"this_property": ["r²SCAN relaxation in a fixed cell, 5 runs (8 atoms, 324 k-points, spin-polarised): from 10 s to 19 s (both of those: 1 step) on 16 vCPUs (Intel Xeon), summing to 76 s.", "r²SCAN single point with band energies, 3 runs (8 atoms, 324 k-points, bands at 43 k-points, spin-polarised): 40 to 43 s each on 4 vCPUs (Intel Xeon), summing to 2.1 min.", "Together these used 29 vCPU-minutes."]}}